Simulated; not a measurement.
{"formula": "LaYAu2Si2", "space_group": "P-3m1", "property": "orbital make-up of the electronic states", "method": {"name": "r²SCAN, with Löwdin's projections of the states", "program": "our DFT code", "known_error": "In our tests on 61 crystals, our DFT code and VASP agreed within 0.05 eV on a centre and 1 point on a share nine times in ten, but another choice of orbitals often changes a share by 10 to 60% of itself, and typically moves a centre by 0.1 eV, or by 0.3 for an early metal's d and 0.7 for a metal's p."}, "notes": ["Our DFT code projects the states on free atoms' orbitals, made orthogonal by Löwdin's method, and our own script averages over energy, so counts and shares are approximate.", "A shell's centre is the mean energy of the middle 80% of its filled states, over all its element's atoms, and its marks are the means around their 10% and 90% points. Its count includes its share of the bonds, so a formally empty shell has one too.", "Energies are from the Fermi level, and states are counted down to −12 eV, or −17 for La 5d, Y 4d and Si 3p. A shell may have gaps between its marks, so its centre is a mean and needn't be a level. Weight in a distant band can pull a mark far out, and the centre too.", "Densities of states are of both spins, and are converged to about 5%, except beside narrow peaks and in dips. Those at the Fermi level are averaged over about 0.1 eV, so beside a steep edge they take in its tail.", "The rest of the states lies in shells that aren't named, such as most elements' outer s, or in no orbital, as between the atoms. Most metals' empty p shells aren't projected on, so their neighbours' counts and shares take in part of that weight.", "The d shells of La and Y are wide enough to take in part of the neighbours' states, so their weight in the filled states and at the Fermi level can be too high.", "The f shell of La is empty in the free atom, so its count is mixed in from other states, and its weight in the filled states and at the Fermi level depends much on the projection.", "These states are calculated without spin–orbit coupling, which would split Au 5d."], "structure": {"cell": {"a": 4.315, "c": 8.172}, "sites": [["La", "1a", 0, 0, 0], ["Y", "1b", 0, 0, 0.5], ["Au", "2d", "1/3", "2/3", 0.2715], ["Si", "2d", "1/3", "2/3", 0.7428]], "relaxed_in": "r²SCAN", "starting_structure": "a calculated one from the Open Quantum Materials Database"}, "values": {"filled_shells": {"La 5d": {"electrons_per_atom": 2.1, "centre_eV": -2.66, "lower_mark_eV": -7.4, "upper_mark_eV": -0.5}, "La 4f": {"electrons_per_atom": 0.2, "centre_eV": -1.94, "lower_mark_eV": -5.8, "upper_mark_eV": -0.5}, "Y 4d": {"electrons_per_atom": 2.0, "centre_eV": -2.96, "lower_mark_eV": -7.5, "upper_mark_eV": -0.5}, "Au 5d": {"electrons_per_atom": 9.5, "centre_eV": -5.57, "lower_mark_eV": -6.6, "upper_mark_eV": -4.2}, "Si 3p": {"electrons_per_atom": 3.3, "centre_eV": -2.75, "lower_mark_eV": -6.3, "upper_mark_eV": -0.7}}, "states_at_the_fermi_level_per_eV_per_atom": 0.36, "mean_states_per_eV_per_atom_in_ranges_from_the_fermi_level": {"−1.5 to 0 eV": 0.57, "−0.3 to 0 eV": 0.23, "0 to 0.3 eV": 0.55, "0 to 1.5 eV": 0.43}, "shares_at_the_fermi_level_percent": {"La 5d": 37, "Y 4d": 25, "Si 3p": 16, "Au 5d": 4, "La 4f": 2, "the rest": 16}, "states_at_the_fermi_level_per_eV_per_atom_of_its_element": {"La 5d": 0.82, "La 4f": 0.043, "Y 4d": 0.54, "Au 5d": 0.049, "Si 3p": 0.17}}, "ground_state": {"method": "r²SCAN", "program": "our DFT code", "energy_above_hull_meV_per_atom": 0, "magnetic_order": "none"}, "notes_on_the_results": {"notes": ["Within 1.5 eV of the Fermi level the density of states, per eV and atom and averaged over about 0.1 eV, is highest (0.90) at −0.90 eV. It stays above half of that from −1.53 to −0.53 eV, which reaches beyond those 1.5 eV. Within 1.5 eV of the Fermi level it is lowest (0.15) at the upper end of that range.", "The remaining notes are on the crystal's structure and ground state.", "The crystal's relaxation began in space group P3m1 with 6 atoms in the primitive cell, and ended within 0.03 Å of the higher symmetry of space group P-3m1."]}, "run_times": {"this_property": ["Our DFT code, r²SCAN single point with density of states (6 atoms, 500 k-points, 2,592-point k-mesh for the density of states): 12 s on 16 vCPUs (AMD EPYC)."]}}